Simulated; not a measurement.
{"formula": "PdAl4Si", "space_group": "I4_1/amd", "property": "relaxed structure and formation energy", "method": {"name": "r²SCAN", "program": "dft", "known_error": "On alloys and other crystals with few anions or none in our tests, it missed measured formation enthalpies by 0.05 eV per atom and volumes by 1.5% on average. Its competing phases and elements may have used any of our builds. Put on one zero, their energies agreed within 0.13 meV per atom in nine of ten, but about one magnetic run in fifty ended in another state."}, "notes": ["A learned potential took the relaxation's first steps, and DFT finished it. No distortion of lower symmetry was looked for, except any that an order of spins or orbitals brings, so the crystal may be unstable against one.", "The hull is built from a list of measured and predicted phases of these elements, in the same method. Most of those were relaxed by a learned potential and then loosely by DFT, which in a few left the potential's cell as it was.", "In our tests the cohesive energies of 22 transition metals missed by 0.4 eV per atom on average, and a compound carries its elements' errors in proportion.", "The states at the Fermi level are averaged over about 0.1 eV.", "The formation energy is relative to fcc Pd (ferromagnetic in r²SCAN, unlike the real metal; the moments lower that metal by about 10 meV per Pd atom), fcc Al and diamond Si."], "caution": "Some of these results are doubtful; see the notes after them.", "values": {"formation_energy_eV_per_atom": -0.332, "energy_above_hull_meV_per_atom": 4, "cohesive_energy_eV_per_atom": 4.19, "band_gap_eV": 0.0, "states_at_fermi_level_per_eV_per_atom": 0.26, "unenhanced_sommerfeld_coefficient_mJ_per_K2_per_mol_of_atoms": 0.6, "density_g_per_cm3": 3.86, "volume_Å3_per_atom": 17.37, "magnetic_order": "none", "dimensions_of_bonding": 3, "is_polar": false, "nearest_neighbours_Å": {"Pd–Al": 2.53, "Al–Si": 2.6}, "neighbours": {"Pd": "8 Al at 2.53 Å [cube]", "Al": "2 Pd at 2.53 Å, 2 Si at 2.60 Å and 6 Al at 2.85 to 3.09 Å", "Si": "8 Al at 2.60 Å [cube]"}, "lowest_mixture_of_other_formulas": [{"formula": "Pd8Al21", "space_group": "I4_1/a", "share_of_atoms": 0.604, "formation_energy_eV_per_atom": -0.556, "structure_is_from": "the Materials Project"}, {"formula": "Al", "share_of_atoms": 0.229}, {"formula": "Si", "share_of_atoms": 0.167}], "energy_above_that_mixture_meV_per_atom": 4}, "structure": {"origin_choice": 2, "cell": {"a": 5.936, "c": 11.829}, "sites": [["Pd", "4a", 0, 0.75, 0.125], ["Al", "16f", 0.2397, 0, 0], ["Si", "4b", 0, 0.25, 0.375]], "relaxed_in": "r²SCAN", "before_relaxation": {"source": "a guess, made by putting other elements into another crystal's structure, and relaxing or resizing it with learned potentials", "space_group": "I4_1/amd", "origin_choice": 2, "cell": {"a": 5.932, "c": 11.831}, "sites": [["Pd", "4a", 0, 0.75, 0.125], ["Al", "16f", 0.2398, 0, 0], ["Si", "4b", 0, 0.25, 0.375]]}}, "notes_on_the_results": {"notes": ["Learned potentials relaxed some other structures of this formula and put them higher, and DFT didn't calculate them, so one may still be lower. The nearest is in space group R-3m, and is estimated to lie about 25 meV per atom higher.", "The relaxed crystal is itself among the listed phases, one built by analogy with a form of PdGaAl₄.", "No moments survive from a start with parallel spins.", "Its electrons could fill whole bands, but these overlap the next by at least 1.31 eV."]}, "run_times": {"relaxation_and_ground_state": ["The learned potential PET-MAD, first guess at the structure, which DFT may not use (12 atoms): 13 s on 4 vCPUs (AMD EPYC).", "r²SCAN single point, 4 runs (12 atoms): from 7 s (147 k-points, light settings) to 15 s (432 k-points) on 4 vCPUs (AMD EPYC), summing to 42 s.", "r²SCAN relaxation, 2 runs (12 atoms, 4 steps): 6 s (200 k-points) and 8 s (432 k-points) on 16 vCPUs (AMD EPYC).", "r²SCAN single point with band energies (12 atoms, 245 k-points, bands at 112 k-points): 8 s on 16 vCPUs (AMD EPYC).", "Together these used 9.5 vCPU-minutes."]}}